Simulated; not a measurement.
{"formula": "Cs3FeS3", "space_group": "Cmce", "property": "lattice thermal conductivity", "of": {"temperature_K": 300}, "method": {"name": "harmonic phonons by finite displacements in r²SCAN+rVV10", "program": "Our DFT code for the forces and phonopy 4.13 for the interpolation, with our own scripts for the force constants and sums", "known_error": "In our tests of r²SCAN, 11 of 136 crystals with a measured structure had an imaginary mode, and in 7 crystals whose lowest mode was at 20i to 73i cm⁻¹, VASP's lay within 9 cm⁻¹ of it."}, "notes": ["The remaining notes are on the crystal's structure and ground state.", "Without a U, the gap in r²SCAN+rVV10 of a compound with moments on an open d shell can be several times too narrow.", "r²SCAN+rVV10 can choose the wrong magnetic order, or give one to a crystal that really has none."], "caution": "Some of these results are doubtful; see the notes after them.", "structure": {"cell": {"a": 19.239, "b": 7.23, "c": 13.375}, "sites": [["Cs", "8f", 0, 0.1191, 0.1907], ["Cs", "16g", 0.1775, 0.1429, 0.8756], ["Fe", "8d", 0.4239, 0, 0], ["S", "8f", 0, 0.2177, 0.4422], ["S", "16g", 0.1422, 0.1249, 0.6216]], "relaxed_in": "r²SCAN+rVV10", "starting_structure": "a calculated one from the Materials Project"}, "values": {"conductivity_W_per_m_K": null}, "ground_state": {"method": "r²SCAN+rVV10", "program": "our DFT code", "energy_above_hull_meV_per_atom": 0, "magnetic_order": "antiferromagnetic"}, "notes_on_the_results": {"notes": ["No conductivity was calculated, since the Boltzmann equation needs every phonon to be real.", "There are imaginary modes at 1 of the 6 wavevectors that were calculated. The lowest calculated mode is 10i cm⁻¹ at Γ. It has 75% of its kinetic energy on Cs and 22% on S. S moves furthest. So the crystal would probably distort at 0 K, unless zero-point motion prevents it. Heat can make such a structure stable, which harmonic phonons can't show."]}, "run_times": {"this_property": ["Our DFT code, r²SCAN+rVV10 single point, 103 runs (spin-polarised): from 70 s (56 atoms, 24 k-points) to 4.4 min (112 atoms, 12 k-points) on 16 vCPUs (AMD EPYC), summing to 4.3 h.", "Our DFT code, PBEsol+U single point, 2 runs (56 atoms, spin-polarised): 24 s (6 k-points) and 39 s (30 k-points) on 16 vCPUs (AMD EPYC).", "Our DFT code, PBEsol+U relaxation (56 atoms, 6 k-points, spin-polarised, 5 steps): 33 s on 16 vCPUs (AMD EPYC).", "Our DFT code, PBEsol+U single point with band energies, 2 runs (56 atoms, 30 k-points, spin-polarised): 85 s (bands at 15 k-points) and 95 s (bands at 27 k-points) on 16 vCPUs (AMD EPYC).", "Our DFT code, PBEsol+U DFPT permittivity and Born charges with their ground state (56 atoms, 8 k-points, further k-points of its own for the field's response, spin-polarised): 2.8 min on 16 vCPUs (AMD EPYC).", "phonopy, phonon spectrum and thermal properties from given force constants (28 atoms): 11 s on 4 vCPUs (Intel Xeon).", "phonopy, phonon density of states from given force constants (28 atoms): 2 s on 4 vCPUs (Intel Xeon).", "Together these used 71 vCPU-hours."]}}